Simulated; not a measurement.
{"formula": "Cs3Nb2Cl9", "space_group": "P6_3/mmc", "property": "lattice thermal conductivity", "of": {"temperature_K": 600}, "method": {"name": "the phonons' Boltzmann equation with three-phonon, four-phonon and isotope scattering but none by spins, and wave-like tunnelling between branches, on forces from r²SCAN+rVV10", "program": "The DFT code, phono3py 4.13 and FourPhonon 1.3, with our own scripts for the force constants", "known_error": "In our tests near 300 K, some in PBEsol, crystals that were too anharmonic for this method or had imaginary modes came out at 0.3 to 4 times the measured value."}, "notes": ["The crystal is taken as perfectly ordered, and any mixing of its elements on one kind of site, as in a solid solution, would usually lower the conductivity, and greatly if their masses differ widely.", "An element's sites are numbered in the order in which the structure lists them.", "Wavevectors q are in the reciprocal axes of the conventional cell.", "The remaining notes are on the crystal's structure and ground state.", "Without a U, the gap in r²SCAN+rVV10 of a compound with moments on an open d shell can be several times too narrow.", "r²SCAN+rVV10 can choose the wrong magnetic order, or give one to a crystal that really has none."], "caution": "Some of these results are doubtful; see the notes after them.", "structure": {"cell": {"a": 7.352, "c": 17.286}, "sites": [["Cs", "2b", 0, 0, 0.25], ["Cs", "4f", "1/3", "2/3", 0.0753], ["Nb", "4f", "1/3", "2/3", 0.6736], ["Cl", "6h", 0.4959, 0.9918, 0.25], ["Cl", "12k", 0.1747, 0.3494, 0.5943]], "relaxed_in": "r²SCAN+rVV10", "starting_structure": "a calculated one from the Materials Cloud three-dimensional crystals database, as copied in the data set Massive Atomic Diversity"}, "values": {"conductivity_W_per_m_K": null}, "ground_state": {"method": "r²SCAN+rVV10", "program": "dft", "energy_above_hull_meV_per_atom": 0, "magnetic_order": "antiferromagnetic"}, "notes_on_the_results": {"notes": ["The conductivity isn't settled, since in displacements as large as thermal motion's at 600 K the cubic forces are 30.1% of the harmonic ones, and we trust force constants of the lattice at rest only up to 30%. The fitted force constants give no imaginary phonon.", "Its phonons' widths are on average 10.1% of their frequencies, where we trust this perturbation theory only up to 8%. Without four-phonon scattering, whose calculated rates are unsure once they are so high, the mean width would be 6.0%. The solution itself came to 0.35 W/(m K), as a mean over directions. That and the figures below may be far off, and count as no values. In our tests, crystals that were too anharmonic mostly came out at 0.4 to 0.9 times their measured conductivities, but CuI at 4 times. The force constants were fitted to the forces in 22 randomly displaced supercells, without the long-range forces of Born charges, which couldn't be calculated.", "By direction, the solution came to 0.33 W/(m K) in the plane of a and b, and 0.39 along c.", "The forces are those of the antiferromagnetic state that was calculated, at 0 K. Its spins then have less symmetry than the crystal, so the fit averages the force constants over their domains, and misses the harmonic forces by 1.6%. Heat that the spins carry is left out, and so is their scattering of phonons. That scattering would lower the lattice's part, above all where the spins are disordered. In our test at 300 K, MnF₂, MnO and MnTe, and NiO and Fe₂O₃ with a U, came out at 0.7 to 1.4 times their measured conductivities, but Cr₂O₃ at 3.4 times.", "The heat capacity is 1.41 MJ/(m³ K). In displacements as large as classical thermal motion's, the cubic forces are 30% of the harmonic ones. The strongest bonds set that figure, which says little of a loosely held atom. Over all the modes, most of which carry little heat, the phonons' widths are on average 10.1% of their frequencies, and would be 6.0% without four-phonon scattering. Four-phonon collisions make 21% of the scattering of those that carry the heat.", "Half of the heat is carried by phonons below 24 cm⁻¹, and nine tenths below 70, in a spectrum that reaches 349 and whose widest gap runs from 218 to 261. Half is carried by free paths of over 6.7 nm, in modes that hold 0.72% of the heat capacity. Half is carried by phonons that are faster than 1.5 km/s, and half by those that live longer than 3.6 ps. These medians follow whichever modes still carry the heat, so more scattering can raise them.", "By frequency, in steps of 50 cm⁻¹ from zero, the shares of the heat are 86, 5, 0, 0, 0 and 3%, with 5% above 300. By branch, counted from the lowest at each wavevector, the first 6 carry 19, 20, 20, 6, 15 and 3%, and the other 78 together 17%.", "These are the 8 modes with the largest shares of the heat on this mesh of 243 wavevectors, each with its number of equivalent wavevectors, its frequency, speed and lifetime, and their joint share: branch 3 at q = (1/9, 0, 0), ×6, 16 cm⁻¹, 2.7 km/s, 11 ps, 8.2%; branch 5 at q = (1/9, 0, 1/3), ×12, 24 cm⁻¹, 2.5 km/s, 4.1 ps, 5.3%; branch 2 at q = (1/9, 0, 1/3), ×12, 15 cm⁻¹, 1.7 km/s, 8.5 ps, 5.0%; branch 2 at q = (1/9, 0, 0), ×6, 9 cm⁻¹, 1.6 km/s, 15 ps, 3.7%; branch 1 at q = (1/9, 0, 1/3), ×12, 14 cm⁻¹, 1.5 km/s, 7.6 ps, 3.7%; branch 1 at q = (1/9, 0, 0), ×6, 9 cm⁻¹, 1.5 km/s, 16 ps, 3.7%; branch 5 at q = (1/9, 1/9, 1/3), ×12, 32 cm⁻¹, 2.4 km/s, 3.9 ps, 3.5%; branch 3 at q = (0, 0, 1/3), ×2, 19 cm⁻¹, 2.9 km/s, 8.2 ps, 3.1%. The modes nearest Γ also stand for the longer waves that the mesh misses, so their shares, and those of the lowest frequencies, depend on the mesh. The four-phonon rates are sampled at random, so the lifetime and share of a mode that is scattered mostly that way can be far off.", "It would be 19% higher without four-phonon scattering, the same with one isotope of each element, and the same by relaxation times, which treat every collision as resisting the flow. Tunnelling between modes gives 41% of it, or 0.14 W/(m K), which is left out of the shares of the heat above. Our own correction for the longest sound waves, which phono3py's mesh samples poorly, gives 9% of the conductivity. In grains of 100 nm, whose walls scatter every phonon, it is 0.33 W/(m K), or 94% as much. That includes 0.14 W/(m K) of tunnelling, which was calculated again with the walls' scattering added to the modes' widths. Of the heat in those grains, tunnelling aside, half is carried below 26 cm⁻¹ and nine tenths below 81, and the lowest three branches carry 56%. With tunnelling, the conductivity within such a grain is 0.31 W/(m K) along a, 0.31 along b and 0.36 along c. Tunnelling isn't calculated again for the mean values without four-phonon scattering and with one isotope of each element, but is held at 0.14 W/(m K).", "By the fitted force constants, the lowest optical mode at Γ is 25 cm⁻¹, moving the atoms mostly perpendicular to c, with 39% of its kinetic energy on Cl (23% on Cl2 and 16% on Cl1), 36% on Cs (19% on Cs1 and 17% on Cs2) and 25% on Nb; and the lowest mode of the waves that double the cell, at A, is 15 cm⁻¹, moving the atoms mostly perpendicular to c, with 44% of its kinetic energy on Cs (29% on Cs2 and 15% on Cs1), 35% on Cl (23% on Cl2 and 12% on Cl1) and 21% on Nb. Under 40 cm⁻¹ the fit can be off by tens of cm⁻¹, and can hide a weak instability. A mode can be low because its atoms are heavy, so these shares needn't show which atom is held most loosely.", "At 600 K its phonons are strongly damped. Heat then also shifts their frequencies, which is left out, and can change the value by a third or more.", "A separate calculation of its harmonic spectrum, by frozen waves, found no imaginary mode at its own wavevectors."]}, "run_times": {"this_property": ["Drawing of randomly displaced supercells: 3 s on 4 vCPUs (AMD EPYC).", "r²SCAN+rVV10 single point, 24 runs (spin-polarised): from 2.2 min (168 atoms, 2 k-points) to 11 min (280 atoms, 2 k-points) on 16 vCPUs, summing to 2.0 h.", "r²SCAN+rVV10 single point, 2 runs (280 atoms, 4 k-points, spin-polarised): 10 to 11 min each on 32 vCPUs (Intel Xeon).", "PBEsol+U single point, 3 runs (56 atoms, spin-polarised): from 38 s (8 k-points) to 1.7 min (32 k-points) on 16 vCPUs (AMD EPYC), summing to 4.0 min.", "PBEsol+U relaxation (56 atoms, 12 k-points, spin-polarised, 6 steps): 3.5 min on 16 vCPUs (AMD EPYC).", "PBEsol+U single point with band energies, 2 runs (56 atoms, 45 k-points, spin-polarised): 2.8 min (bands at 21 k-points) and 4.9 min (bands at 60 k-points) on 16 vCPUs (AMD EPYC).", "PBEsol+U DFPT permittivity and Born charges with their ground state (56 atoms, 45 k-points, 96-point k-mesh for the field's response in a reduced basis, spin-polarised): 88 min on 32 vCPUs (AMD EPYC).", "PBEsol+U DFPT permittivity and Born charges with their ground state, out of memory (56 atoms, 96 k-points, spin-polarised): 87 s on 32 vCPUs (AMD EPYC).", "phono3py and FourPhonon, phonon Boltzmann transport with three-phonon scattering and randomly sampled four-phonon processes, after a fit of force constants to given forces (28 atoms, 243 three-phonon q-points): 4.0 min on 16 vCPUs (AMD EPYC).", "Together these used 97 vCPU-hours."]}}